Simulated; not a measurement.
{"formula": "Ga4SnO7", "space_group": "Pmn2_1", "property": "relaxed structure and formation energy", "method": {"name": "r²SCAN", "program": "dft", "known_error": "On oxides and halides in our tests, it missed measured formation enthalpies by 0.07 eV per atom and volumes by 1% on average. Its competing phases and elements may have used any of our builds. Put on one zero, their energies agreed within 0.13 meV per atom in nine of ten, but about one magnetic run in fifty ended in another state."}, "notes": ["A learned potential took the relaxation's first steps, and DFT finished it. No distortion of lower symmetry was looked for, except any that an order of spins or orbitals brings, so the crystal may be unstable against one.", "The values with spin–orbit coupling rest on a further run, with no atom moved. All the others leave it out.", "The hull is built from a list of measured and predicted phases of these elements, in the same method. Most of those were relaxed by a learned potential and then loosely by DFT, which in a few left the potential's cell as it was.", "A label such as Ga1 counts that element's sites, in the structure's order.", "The formation energy is relative to α-Ga, grey Sn and O₂ molecules.", "Our list of phases has no other structure of this formula, so none was compared.", "The gap in r²SCAN is typically 20 to 30% too narrow, by our tests."], "values": {"formation_energy_eV_per_atom": -1.877, "energy_above_hull_meV_per_atom": 95, "cohesive_energy_eV_per_atom": 4.75, "band_gap_eV": 3.13, "gap_is_direct": false, "least_direct_gap_eV": 3.5, "density_g_per_cm3": 4.84, "volume_Å3_per_atom": 14.57, "magnetic_order": "none", "formation_energy_with_spin_orbit_eV_per_atom": -1.875, "band_gap_with_spin_orbit_eV": 3.12, "least_direct_gap_with_spin_orbit_eV": 3.5, "dimensions_of_bonding": 3, "is_polar": true, "nearest_neighbours_Å": {"Ga–O": 1.78, "Sn–O": 2.18}, "neighbours": {"Ga1 and Ga2": "4 O at 1.78 to 1.89 Å [GaO₄ tetrahedron, angles 102 to 117°]", "Sn": "3 O at 2.18 Å [SnO₃ trigonal pyramid]", "O1 and O2": "2 Ga at 1.84 to 1.86 Å (111 to 114° apart) and 1 Sn at 2.18 Å", "O3": "2 Ga at 1.78 and 1.79 Å (121° apart)", "O4": "3 Ga (1 at 1.87, 1 at 1.88 and 1 at 1.89 Å)"}, "shortest_distances_of_other_pairs_Å": {"Ga–Ga": 3.07, "Ga–Sn": 3.54}, "lowest_mixture_of_other_formulas": [{"formula": "Ga2O3", "space_group": "C2/m", "share_of_atoms": 0.833, "formation_energy_eV_per_atom": -2.087, "structure_is_from": "the Materials Project"}, {"formula": "SnO2", "space_group": "P4_2/mnm", "share_of_atoms": 0.125, "formation_energy_eV_per_atom": -1.869, "structure_is_from": "the Materials Project"}, {"formula": "Sn", "share_of_atoms": 0.042}], "energy_above_that_mixture_meV_per_atom": 95}, "structure": {"cell": {"a": 12.953, "b": 5.329, "c": 5.065}, "sites": [["Ga", "4b", 0.1195, 0.1704, 0], ["Ga", "4b", 0.2441, 0.681, 0.0185], ["Sn", "2a", 0, 0.6689, 0.3467], ["O", "2a", 0, 0.329, 0.1061], ["O", "4b", 0.1188, 0.8344, 0.0965], ["O", "4b", 0.1425, 0.1784, 0.651], ["O", "4b", 0.2253, 0.3591, 0.1608]], "relaxed_in": "r²SCAN", "before_relaxation": {"source": "a calculated one from the Alexandria database", "space_group": "Pmn2_1", "cell": {"a": 13.182, "b": 5.406, "c": 5.182}, "sites": [["Ga", "4b", 0.12, 0.1705, 0], ["Ga", "4b", 0.2456, 0.6786, 0.0215], ["Sn", "2a", 0, 0.6666, 0.337], ["O", "2a", 0, 0.3219, 0.1073], ["O", "4b", 0.121, 0.8348, 0.0926], ["O", "4b", 0.1408, 0.1892, 0.6551], ["O", "4b", 0.224, 0.3592, 0.1662]]}}, "notes_on_the_results": {"notes": ["Through its 4 O, Ga1 shares corners with 5 Ga (Ga–O–Ga 111 to 121°) and 2 Sn. Through its 4 O, Ga2 shares corners with 6 Ga (Ga–O–Ga 111 to 121°) and 1 Sn. Through its 3 O, Sn shares corners with 6 Ga.", "No moments survive from a start with parallel spins.", "The band gap is indirect, from the zone-boundary point k = (0, 0.5, 0) to Γ. The least direct gap lies at Γ. Here k is in the reciprocal axes of the conventional cell."]}, "run_times": {"relaxation_and_ground_state": ["The learned potential PET-MAD, first guess at the structure, which DFT may not use (24 atoms): 12 s on 4 vCPUs (Intel Xeon).", "r²SCAN single point, 3 runs (24 atoms): from 13 s (18 k-points) to 32 s (100 k-points) on 4 vCPUs (AMD EPYC), summing to 68 s.", "r²SCAN relaxation (24 atoms, 36 k-points, 5 steps): 16 s on 16 vCPUs (AMD EPYC).", "r²SCAN single point with band energies (24 atoms, 36 k-points, bands at 71 k-points): 23 s on 16 vCPUs (AMD EPYC).", "r²SCAN single point with band energies (24 atoms, 36 k-points, bands at 9 k-points): 22 s on 4 vCPUs (AMD EPYC).", "r²SCAN+SOC single point with band energies (24 atoms, 18 k-points, bands at 13 k-points): 27 s on 16 vCPUs (AMD EPYC).", "Together these used 24 vCPU-minutes."]}}